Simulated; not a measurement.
{"formula": "Ti4Mo2Si5", "space_group": "Ibam", "property": "optical response and colour of a metal", "method": {"name": "r²SCAN", "program": "dft", "known_error": "In our tests on 21 metals, its reflectance near 633 nm missed the measured one by 4 percentage points in the median, but by 19 to 28 in copper, TiN and AuAl₂, and in an earlier test by 38 in VN."}, "notes": ["The spectrum is that of independent particles, without local fields or spin–orbit coupling. The free electrons' damping isn't calculated, but taken as 0.1 eV. The transitions between bands are smeared by 0.1 eV, and their lifetimes, which would smooth peaks and dips, are left out.", "A reflectance is a flat surface's at normal incidence, and the colour is that of its mirror reflection in daylight. They and ε are means over polarisations. The film is free-standing and has that mean ε, and the sunlight is AM1.5G. The sphere is far smaller than the wavelength, and a value for a range is a mean over photon energy.", "The lowest plasmon is taken as the first energy at which ε₁ rises through zero with an ε₂ under 2, or under 5 if that zero is sharp. The strongest peak of energy loss can lie far higher. Over 8 eV ε₁ often grazes zero, so the plasmon can be many eV wide, and another zero could have counted. Its energy hasn't been tested against measurement."], "structure": {"cell": {"a": 7.726, "b": 16.459, "c": 5.018}, "sites": [["Ti", "8g", 0, 0.3105, 0.25], ["Ti", "8j", 0.1175, 0.1436, 0], ["Mo", "8j", 0.2468, 0.4354, 0], ["Si", "4a", 0, 0, 0.25], ["Si", "8j", 0.0876, 0.5628, 0], ["Si", "8j", 0.2026, 0.7864, 0]], "relaxed_in": "r²SCAN", "starting_structure": "a calculated one from the Open Quantum Materials Database"}, "values": {"unscreened_plasma_energy_of_free_electrons_eV": 2.45, "least_unscreened_plasma_energy_over_polarisations_eV": 1.18, "polarisation_of_plasmon_and_onset": "along c", "lowest_plasmon_eV": 19.75, "interband_onset_eV": null, "reflectance_percent": {"450 nm": 49, "550 nm": 50, "633 nm": 49, "650 nm": 49}, "permittivity_at_633_nm": {"ε1": 7.9, "ε2": 20}, "interband_ε2": {"0.5 eV": 48, "0.75 eV": 44, "1 eV": 37, "1.25 eV": 27, "1.5 eV": 22, "2 eV": 20, "3 eV": 16, "5 eV": 11}, "colour_CIELAB": {"L*": 76, "a*": -1, "b*": 1, "C*": 1}, "sunlight_absorbed_by_an_opaque_piece_percent": 47, "daylight_through_a_10_nm_film_percent": 22, "width_of_hyperbolic_range_eV": 0.0, "absorption_of_a_small_sphere_in_water_um2_per_um3": {"400 to 700 nm": 12, "700 to 1350 nm": 5.1}, "mean_interband_ε2_from_800_to_2500_nm": 35}, "ground_state": {"method": "r²SCAN", "program": "dft", "energy_above_hull_meV_per_atom": 2, "magnetic_order": "none"}, "notes_on_the_results": {"notes": ["The free electrons' plasma energy is 2.45 eV (2.6 along a, 1.2 along b and 3.1 along c). The plasmon is given for light polarised along c, where the crystal conducts best. That polarisation's ε₁ first rises through zero at 0.53 eV, but with an ε₂ of 48 that is too damped to count as a plasmon. The lowest zero that is sharp, or has little loss, is the plasmon at 19.75 eV.", "Up to 8 eV, the mean ε₂ of the transitions between bands has a local peak of 13 at 6.8 eV. For light polarised along c, the ε₂ of the transitions between bands is already over 1 at 0.3 eV, the lowest energy that is looked at, so no onset is given. A clear window, in which it stays under 1 just above the plasmon, is looked for only where the plasmon lies under 5 eV.", "At 633 nm, depending on the polarisation, it reflects 47% along a, 50% along b and 50% along c, a contrast of 3 points.", "The absorption of a small sphere of it in water has no strong, clear peak between 0.5 and 5 eV, but rises to 39 μm² per μm³ by 5 eV. The sphere's plasmon needs ε₁ near −3.5 and a small ε₂.", "From 0.3 eV, the lowest energy that is looked at, to 0.70 eV, ε₁ is negative for one polarisation and positive for another, and that is the widest of several such stretches. But to count as hyperbolic it has to be larger in size than ε₂ in both, and no such range is 0.05 eV wide. Within that stretch it comes nearest at 0.36 eV, where ε is −51 + 93i along a, 36 + 61i along b and −28 + 76i along c."]}, "run_times": {"this_property": ["r²SCAN single point with independent-particle optics (22 atoms, 192 k-points, 96-point k-mesh for the optics, 255 bands, k·p interpolation between the k-points): 70 s on 16 vCPUs (AMD EPYC)."]}}